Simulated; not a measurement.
{"material": "amorphous SiO₂/largely crystalline HfO₂ with an oxide layer of 75% Ba and 25% Mg", "family": "dipole layers between amorphous silica and largely crystalline hafnia", "design": {"dopant": "Ba", "codopant": "Mg", "share": 25}, "added_cations_1e14_per_cm2": {"Ba": 5.44, "Mg": 1.81}, "method": "Learned potentials made this structure. NEP89 quenched the two films, and PET-MAD relaxed them, and then, with every mass set to 25 u, melted the middle of the stack at 5000 K, held it at 3200 K for 4.5 ps, cooled it to 1400 K in 9 ps and then to 100 K, and relaxed it. r²SCAN at 500 eV (PAW, Γ point, dipole correction) then relaxed it for up to 12 steps, towards 0.12 eV/Å. Atoms tagged 0 stayed where the potentials put them, and those tagged 2 moved as one body. The undoped stacks' and crystalline oxides' values were calculated beforehand in the DFT code, with the same PAW files. A threshold shift is the vacuum step of a blank, which is the same stack with a layer of HfO₂, less this stack's.", "check_against_measurements": "This method missed its check: for six elements, differences between mean shifts were 0.32 V off, where 0.25 was allowed and predicting no change gives 0.44. That supports a large change's direction, and not its size. The other quantities are unchecked. No measured shift was compared for Ba.", "limits": "There is no silicon channel, gate metal or fixed charge, and the layer was put at the interface by hand. The potentials have no explicit long-range electrostatics. PET-MAD's energies favour large dipoles more than r²SCAN's do, so it probably exaggerates differences between layers. The slab's free faces can set its gap. The melt's height is fixed by an assumed volume for each oxide, which the added thickness mostly repeats.", "note": "This is one small glass. Its step scatters from glass to glass by 0.6 to 1.2 V, depending on the layer, so only the mean of many is a prediction. A state's shares are as the DFT code divides it among the atoms, and another division would give other shares.", "zero_of_the_shifts": "The blank only adds HfO₂ to HfO₂, which should shift nothing, yet its vacuum step lies 0.26 ± 0.05 V from that of the stack with no layer, for an unknown cause. So the zero of these shifts is unsure by about that much, and those from the blank were mostly more negative than the measured ones.", "threshold_shift_of_all_cells_V": {"mean": -1.314, "standard_error": 0.082, "cells": 126, "mean_from_the_stack_with_no_layer": -1.048}, "r2SCAN": {"vacuum_step_hafnia_less_silica_eV": -0.417, "slab_gap_eV": 3.824, "highest_filled_state_shares": {"Si": 0.0, "O": 0.95, "Hf": 0.04, "Mg": 0.0, "Ba": 0.01}, "lowest_empty_state_shares": {"Si": 0.0, "O": 0.41, "Hf": 0.59, "Mg": 0.0, "Ba": 0.0}, "threshold_shift_V": -1.675, "largest_force_left_eV_per_angstrom": 0.087, "dopants": {"Ba": {"effective_coordination_number": 5.23, "oxygen_bond_angstrom": 2.695, "share_of_its_oxygens_on_Si": 0.57, "share_of_its_oxygens_on_Hf": 0.54}, "Mg": {"effective_coordination_number": 3.85, "oxygen_bond_angstrom": 2.0, "share_of_its_oxygens_on_Si": 0.62, "share_of_its_oxygens_on_Hf": 0.38}}, "Si_O_Si_bridges": 42, "oxygens_on_one_Si": 12, "O_O_bonds": 0}, "structure_from_the_learned_potentials": {"cell_angstrom": [10.5, 10.5, 29.0], "elements": "Si O Si Si Si O O O O Si O O Si O O O O O Si O O Si O O Si Si O Si O Si O O O O Si O O Si O Si O O O Si Si O Si Si Si O Si O O O Si O O O O O O O O Si O O O O O Si O O O Hf Hf Hf Hf Hf Hf O Hf O Hf O O O O O Hf Hf O O O O Hf O O O Hf O O O O O Hf O O O O Hf Hf Hf Hf O O O O O O O O Hf O Hf O O O Hf O O O O Hf O O O O Hf O Hf O O Hf O Mg Ba Ba O O Ba O Mg O Ba O O Ba O Ba O", "tags": "1111011000111011111000110010011000100100011110010011110001100100001101111212212111112121222112222111121212112122121122111121122111221122222212221111111111111111", "positions_angstrom": [[5.928, 9.015, 10.981], [4.965, 8.146, 11.964], [4.196, 5.695, 14.001], [2.22, 7.142, 9.429], [8.864, 7.868, 6.295], [9.851, 10.063, 12.272], [1.224, 5.893, 9.785], [5.533, 2.681, 6.632], [7.373, 4.471, 5.992], [2.384, 2.802, 8.848], [2.893, 9.45, 13.06], [8.734, 3.6, 10.291], [4.287, 4.102, 11.55], [10.433, 10.126, 8.523], [4.982, 10.211, 10.451], [8.714, 1.124, 9.752], [9.016, 8.278, 10.325], [3.398, 1.716, 9.565], [7.952, 7.552, 9.348], [9.747, 3.645, 5.344], [7.304, 3.575, 8.437], [9.928, 2.061, 5.724], [4.123, 2.589, 11.904], [8.862, 7.636, 12.884], [4.35, 5.27, 8.752], [6.373, 3.944, 7.143], [2.508, 7.939, 10.834], [0.784, 9.171, 7.511], [3.167, 4.187, 8.633], [8.865, 8.931, 11.83], [0.351, 4.811, 12.125], [6.188, 0.344, 5.614], [8.029, 0.079, 7.459], [1.421, 7.861, 8.197], [1.319, 4.655, 10.846], [2.064, 2.247, 7.385], [4.922, 0.519, 7.966], [2.598, 4.528, 16.393], [10.311, 8.581, 6.374], [8.949, 4.845, 6.125], [3.718, 6.763, 8.832], [7.233, 9.44, 11.886], [3.224, 6.842, 13.256], [8.493, 4.527, 8.983], [4.91, 1.048, 9.52], [1.906, 10.106, 6.828], [2.13, 1.106, 6.251], [7.757, 2.176, 10.566], [5.07, 1.144, 6.466], [5.334, 5.141, 7.484], [3.33, 8.179, 12.247], [0.636, 7.351, 14.376], [6.226, 1.907, 9.956], [8.051, 5.945, 9.65], [7.746, 10.481, 5.853], [3.649, 1.097, 5.668], [9.071, 6.394, 5.62], [5.029, 4.773, 10.195], [2.784, 4.802, 11.538], [9.815, 1.931, 7.353], [0.899, 1.515, 5.253], [3.535, 3.274, 16.82], [9.45, 4.824, 7.682], [9.256, 0.728, 8.292], [8.181, 7.773, 7.78], [7.981, 8.925, 5.414], [5.012, 4.891, 12.825], [7.728, 2.27, 12.149], [8.751, 1.072, 5.136], [9.534, 7.488, 14.448], [6.478, 8.083, 9.767], [1.242, 3.215, 9.978], [0.761, 1.284, 15.063], [6.999, 9.192, 23.435], [6.942, 5.43, 19.425], [8.749, 6.608, 22.336], [5.246, 1.356, 22.333], [3.511, 6.112, 19.249], [5.247, 6.605, 22.337], [5.798, 1.966, 17.845], [7.034, 1.939, 19.596], [10.095, 0.325, 17.501], [3.967, 2.687, 18.766], [7.363, 0.119, 18.755], [1.746, 10.487, 23.804], [7.842, 3.688, 19.479], [0.002, 5.199, 21.856], [1.625, 6.425, 20.218], [10.498, 9.195, 23.435], [1.747, 6.606, 22.34], [10.494, 10.448, 21.851], [2.5, 4.018, 19.422], [7.126, 10.384, 16.206], [3.495, 10.444, 21.849], [10.498, 3.942, 23.437], [6.998, 2.469, 22.045], [1.745, 2.793, 23.861], [6.916, 8.334, 17.997], [0.575, 4.169, 19.823], [8.858, 2.868, 15.906], [5.07, 4.511, 18.924], [8.749, 8.044, 23.862], [9.936, 7.745, 17.488], [5.247, 10.485, 23.806], [5.527, 10.357, 17.614], [10.498, 7.725, 22.045], [1.028, 4.142, 16.328], [3.348, 8.027, 18.846], [8.745, 10.485, 23.81], [7.024, 8.776, 19.92], [8.749, 1.357, 22.335], [3.498, 9.192, 23.434], [10.387, 7.504, 19.41], [1.747, 8.046, 23.864], [3.544, 0.623, 18.29], [8.473, 6.818, 20.201], [6.999, 10.442, 21.85], [3.497, 7.718, 22.048], [5.158, 1.876, 20.303], [1.816, 1.069, 20.264], [7.507, 5.642, 17.599], [3.149, 9.814, 19.773], [10.497, 2.476, 22.042], [8.585, 9.403, 17.311], [0.185, 2.543, 18.73], [6.998, 7.719, 22.046], [8.744, 5.234, 23.807], [0.059, 2.328, 16.582], [8.852, 1.356, 20.341], [1.152, 9.197, 19.443], [5.248, 2.793, 23.86], [3.494, 5.192, 21.854], [10.492, 0.464, 19.555], [8.906, 6.08, 14.965], [6.995, 5.193, 21.852], [3.496, 2.47, 22.046], [5.245, 5.234, 23.809], [3.496, 3.941, 23.437], [8.749, 2.793, 23.863], [1.745, 1.358, 22.332], [2.947, 5.825, 17.291], [5.248, 8.044, 23.86], [6.998, 3.94, 23.435], [1.747, 5.236, 23.816], [1.421, 5.788, 13.559], [6.392, 3.93, 16.252], [8.184, 4.909, 12.604], [8.968, 8.79, 15.256], [10.286, 5.458, 18.669], [1.937, 1.192, 12.583], [2.919, 4.879, 14.718], [9.336, 5.833, 16.937], [5.444, 6.776, 20.181], [1.963, 9.177, 16.062], [4.479, 9.499, 16.201], [5.281, 6.118, 15.044], [8.622, 0.87, 14.169], [5.226, 9.636, 19.679], [6.14, 8.462, 14.73], [9.114, 9.186, 19.568]]}, "structure_after_r2SCAN": {"cell_angstrom": [10.5, 10.5, 29.0], "elements": "Si O Si Si Si O O O O Si O O Si O O O O O Si O O Si O O Si Si O Si O Si O O O O Si O O Si O Si O O O Si Si O Si Si Si O Si O O O Si O O O O O O O O Si O O O O O Si O O O Hf Hf Hf Hf Hf Hf O Hf O Hf O O O O O Hf Hf O O O O Hf O O O Hf O O O O O Hf O O O O Hf Hf Hf Hf O O O O O O O O Hf O Hf O O O Hf O O O O Hf O O O O Hf O Hf O O Hf O Mg Ba Ba O O Ba O Mg O Ba O O Ba O Ba O", "tags": "1111011000111011111000110010011000100100011110010011110001100100001101111212212111112121222112222111121212112122121122111121122111221122222212221111111111111111", "positions_angstrom": [[5.932, 9.029, 10.937], [4.968, 8.172, 11.923], [4.154, 5.768, 13.837], [2.232, 7.166, 9.421], [8.864, 7.868, 6.295], [9.897, 10.128, 12.094], [1.278, 5.905, 9.815], [5.533, 2.681, 6.632], [7.373, 4.471, 5.992], [2.384, 2.802, 8.848], [2.898, 9.482, 13.025], [8.784, 3.596, 10.246], [4.374, 4.057, 11.504], [10.433, 10.126, 8.523], [4.976, 10.222, 10.431], [8.71, 1.132, 9.738], [9.03, 8.327, 10.203], [3.385, 1.717, 9.567], [7.934, 7.547, 9.332], [9.747, 3.645, 5.344], [7.304, 3.575, 8.437], [9.928, 2.061, 5.724], [4.345, 2.535, 11.852], [8.915, 7.685, 12.7], [4.35, 5.27, 8.752], [6.373, 3.944, 7.143], [2.516, 8.057, 10.751], [0.784, 9.171, 7.511], [3.167, 4.187, 8.633], [8.901, 8.996, 11.69], [0.385, 4.8, 12.095], [6.188, 0.344, 5.614], [8.029, 0.079, 7.459], [1.421, 7.861, 8.197], [1.355, 4.627, 10.824], [2.064, 2.247, 7.385], [4.922, 0.519, 7.966], [2.49, 4.649, 16.144], [10.311, 8.581, 6.374], [8.949, 4.845, 6.125], [3.718, 6.763, 8.832], [7.262, 9.486, 11.782], [3.148, 6.839, 13.056], [8.494, 4.539, 8.977], [4.902, 1.06, 9.518], [1.906, 10.106, 6.828], [2.13, 1.106, 6.251], [7.743, 2.212, 10.491], [5.07, 1.144, 6.466], [5.334, 5.141, 7.484], [3.32, 8.237, 12.176], [0.634, 7.438, 14.25], [6.236, 1.907, 9.862], [8.039, 5.947, 9.646], [7.746, 10.481, 5.853], [3.649, 1.097, 5.668], [9.071, 6.394, 5.62], [5.078, 4.764, 10.15], [2.833, 4.638, 11.467], [9.815, 1.931, 7.353], [0.899, 1.515, 5.253], [3.324, 3.345, 16.596], [9.45, 4.824, 7.682], [9.256, 0.728, 8.292], [8.181, 7.773, 7.78], [7.981, 8.925, 5.414], [5.043, 4.926, 12.751], [7.655, 2.348, 12.061], [8.751, 1.072, 5.136], [9.54, 7.609, 14.263], [6.456, 8.069, 9.736], [1.212, 3.212, 9.93], [0.697, 1.523, 14.763], [6.96, 9.404, 23.08], [6.872, 5.604, 19.091], [8.71, 6.82, 21.981], [5.208, 1.568, 21.978], [3.471, 6.287, 18.936], [5.208, 6.818, 21.982], [5.723, 2.143, 17.537], [6.986, 2.1, 19.258], [10.025, 0.545, 17.178], [3.866, 2.829, 18.506], [7.318, 0.286, 18.442], [1.707, 10.699, 23.45], [7.762, 3.859, 19.114], [-0.037, 5.411, 21.502], [1.599, 6.646, 19.884], [10.46, 9.407, 23.081], [1.708, 6.818, 21.986], [10.456, 10.661, 21.497], [2.445, 4.207, 19.15], [7.11, 10.563, 15.919], [3.457, 10.656, 21.494], [10.459, 4.155, 23.083], [6.96, 2.681, 21.691], [1.707, 3.005, 23.506], [6.908, 8.496, 17.677], [0.523, 4.336, 19.538], [8.793, 3.08, 15.539], [4.992, 4.679, 18.581], [8.71, 8.256, 23.508], [9.924, 7.917, 17.195], [5.208, 10.697, 23.451], [5.492, 10.522, 17.294], [10.46, 7.937, 21.691], [0.896, 4.388, 15.967], [3.297, 8.197, 18.459], [8.707, 10.697, 23.455], [6.997, 8.947, 19.594], [8.71, 1.569, 21.98], [3.459, 9.404, 23.079], [10.36, 7.697, 19.107], [1.709, 8.258, 23.509], [3.51, 0.752, 17.953], [8.412, 7.011, 19.852], [6.961, 10.654, 21.495], [3.458, 7.931, 21.693], [5.111, 2.019, 19.967], [1.812, 1.296, 19.897], [7.436, 5.805, 17.276], [3.128, 9.977, 19.445], [10.458, 2.689, 21.688], [8.566, 9.588, 17.018], [0.159, 2.75, 18.393], [6.96, 7.931, 21.692], [8.706, 5.447, 23.452], [-0.022, 2.535, 16.26], [8.83, 1.569, 19.986], [1.122, 9.401, 19.088], [5.209, 3.005, 23.505], [3.455, 5.404, 21.499], [10.469, 0.669, 19.213], [8.863, 6.23, 14.782], [6.956, 5.405, 21.497], [3.458, 2.682, 21.691], [5.207, 5.446, 23.455], [3.458, 4.153, 23.082], [8.71, 3.006, 23.508], [1.706, 1.57, 21.977], [2.839, 5.967, 17.0], [5.209, 8.256, 23.506], [6.959, 4.153, 23.08], [1.709, 5.448, 23.462], [1.334, 5.791, 13.56], [6.314, 4.053, 15.964], [8.257, 4.888, 12.604], [8.951, 8.937, 14.997], [10.239, 5.635, 18.403], [2.0, 1.239, 12.522], [2.905, 4.9, 14.508], [9.287, 5.99, 16.704], [5.387, 6.958, 19.842], [2.054, 9.068, 15.975], [4.504, 9.605, 15.903], [5.166, 6.26, 14.917], [8.622, 0.954, 13.942], [5.187, 9.786, 19.351], [6.202, 8.495, 14.566], [9.089, 9.383, 19.242]]}, "run_times": ["melt and quench of 2 cells with the learned potential PET-MAD, 64 runs (160 atoms): 1,938 to 5,224 s each on 4 vCPUs (AMD EPYC, Intel Xeon).", "r²SCAN relaxation, 127 runs (160 atoms): 118 to 1,087 s each on 16 vCPUs (AMD EPYC, Intel Xeon).", "HSE06 single point, 4 runs (160 atoms): 480 to 941 s each on 16 vCPUs (AMD EPYC, Intel Xeon)."]}